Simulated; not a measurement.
{"formula": "C15H10Cl3NO2", "space_group": "P-1", "property": "relaxed structure and formation energy", "method": {"name": "r²SCAN+rVV10", "program": "dft", "known_error": "On molecular and organic crystals with hydrogen in our tests, none with a Hubbard U, it put 14 formation energies 0.1 eV per atom below their measured enthalpies, and made volumes 5% too small, on average. Its competing phases and elements may have used any of our builds. Put on one zero, their energies agreed within 0.13 meV per atom in nine of ten, but about one magnetic run in fifty ended in another state."}, "notes": ["The hull is built from a list of measured and predicted phases of these elements, in the same method. Most of those were relaxed by a learned potential and then loosely by DFT, which in a few left the potential's cell as it was.", "The formation energy leaves out zero-point energy, which matters with so much hydrogen, and in our tests those of compounds rich in N–H bonds lay 0.06 to 0.19 eV per atom below their measured enthalpies.", "The cohesive energy is relative to free atoms, and not to free molecules.", "An organic compound can lie far above the hull and still keep, since its bonds change only over high barriers.", "The groups are judged by their atoms' distances, and leave out bonds to metals.", "A label such as C1 counts that element's sites, in the structure's order.", "The formation energy is relative to graphite, H₂ molecules, O₂ molecules, N₂ molecules and Cl₂ molecules.", "Our list of phases has no other structure of this formula, so none was compared.", "In a crystal of molecules, the gap in r²SCAN+rVV10 was typically 35 to 45% narrower than by G₀W₀ in our tests."], "caution": "Some of these results are doubtful; see the notes after them.", "values": {"formation_energy_eV_per_atom": -0.167, "energy_above_hull_meV_per_atom": 282, "cohesive_energy_eV_per_atom": 5.12, "band_gap_eV": 2.68, "gap_is_direct": false, "least_direct_gap_eV": 2.75, "density_g_per_cm3": 1.67, "volume_Å3_per_atom": 10.96, "magnetic_order": "none", "covalent_groups_of_non_metals_per_formula_unit": {"C15H10Cl3NO2": 1}, "dimensions_of_bonding": 0, "is_polar": false, "nearest_neighbours_Å": {"H–N": 1.02, "C–H": 1.08, "C–O": 1.22, "C–N": 1.36, "C–C": 1.38, "C–Cl": 1.74}, "neighbours": {"C1 and C4": "2 C at 1.38 to 1.39 Å (121° apart) and 1 Cl at 1.74 Å", "C2, C3, C5, C6, C9, C10 and C13": "1 H at 1.08 Å and 2 C at 1.38 to 1.40 Å (C–C–C 119 to 121°)", "C7 and C8": "3 C at 1.39 to 1.50 Å", "C11": "1 O at 1.23 Å and 2 C at 1.47 and 1.50 Å", "C12": "1 N at 1.39 Å and 2 C at 1.40 and 1.42 Å", "C14": "2 H at 1.09 Å (108° apart), 1 C at 1.52 Å and 1 Cl at 1.79 Å (C–C–Cl 116°)", "C15": "1 O at 1.22 Å, 1 N at 1.36 Å and 1 C at 1.52 Å", "H1, H2, H3, H4, H5, H6, H7, H9 and H10": "1 C at 1.08 to 1.09 Å", "H8": "1 N at 1.02 Å, facing 1 O at 1.81 Å (N–H···O 136°)", "O1 and O2": "1 C at 1.22 to 1.23 Å", "N": "1 H at 1.02 Å and 2 C at 1.36 and 1.39 Å (C–N–C 128°)", "Cl1, Cl2 and Cl3": "1 C at 1.74 to 1.79 Å"}, "lowest_mixture_of_other_formulas": [{"formula": "C", "share_of_atoms": 0.484}, {"formula": "(H3O)Cl", "space_group": "R3m", "share_of_atoms": 0.323, "formation_energy_eV_per_atom": -0.969, "structure_is_from": "the Materials Project"}, {"formula": "NH4Cl", "space_group": "P-43m", "share_of_atoms": 0.194, "formation_energy_eV_per_atom": -0.706, "structure_is_from": "the Materials Project"}], "energy_above_that_mixture_meV_per_atom": 282}, "structure": {"cell": {"a": 7.404, "b": 9.745, "c": 10.754, "alpha": 69.12, "beta": 74.66, "gamma": 72.12}, "sites": [["C", "2i", 0.0339, 0.319, 0.1149], ["C", "2i", 0.0044, 0.8191, 0.0175], ["C", "2i", 0.1135, 0.2377, 0.0226], ["C", "2i", 0.0648, 0.7527, 0.4296], ["C", "2i", 0.1033, 0.7177, 0.5574], ["C", "2i", 0.1331, 0.6467, 0.359], ["C", "2i", 0.1631, 0.6524, 0.8335], ["C", "2i", 0.2133, 0.575, 0.6181], ["C", "2i", 0.2401, 0.5047, 0.4176], ["C", "2i", 0.2014, 0.7934, 0.9667], ["C", "2i", 0.2617, 0.546, 0.7511], ["C", "2i", 0.283, 0.4663, 0.5465], ["C", "2i", 0.2795, 0.7095, 0.8766], ["C", "2i", 0.4327, 0.9418, 0.3513], ["C", "2i", 0.4725, 0.2062, 0.5555], ["H", "2i", -0.0585, 0.8831, 0.0893], ["H", "2i", 0.0518, 0.8015, 0.611], ["H", "2i", 0.1031, 0.6744, 0.2585], ["H", "2i", 0.2657, 0.2219, -0.0182], ["H", "2i", 0.2924, 0.4218, 0.3638], ["H", "2i", 0.2798, 0.97, 0.3933], ["H", "2i", 0.2943, 0.8366, 0.9986], ["H", "2i", 0.413, 0.3111, 0.7008], ["H", "2i", 0.4329, 0.6858, 0.8385], ["H", "2i", 0.4967, 0.0297, 0.3491], ["O", "2i", 0.3873, 0.4365, 0.7979], ["O", "2i", 0.4796, 0.2095, 0.4395], ["N", "2i", 0.3875, 0.323, 0.6082], ["Cl", "2i", 0.0692, 0.0684, 0.6454], ["Cl", "2i", 0.1866, 0.3934, 0.157], ["Cl", "2i", 0.4508, 0.9452, 0.1808]], "relaxed_in": "r²SCAN+rVV10", "before_relaxation": {"source": "a measured one from the Crystallography Open Database", "space_group": "P-1", "cell": {"a": 7.578, "b": 10.157, "c": 10.786, "alpha": 70.07, "beta": 77.6, "gamma": 70.39}, "sites": [["C", "2i", 0.0017, 0.3148, 0.1196], ["C", "2i", 0.0619, 0.8123, 0.0065], ["C", "2i", 0.0645, 0.2289, 0.0339], ["C", "2i", 0.0747, 0.7485, 0.4319], ["C", "2i", 0.1184, 0.7104, 0.5588], ["C", "2i", 0.1324, 0.6466, 0.3622], ["C", "2i", 0.1873, 0.6395, 0.8357], ["C", "2i", 0.222, 0.5676, 0.6202], ["C", "2i", 0.2355, 0.5061, 0.4196], ["C", "2i", 0.2493, 0.7688, 0.964], ["C", "2i", 0.267, 0.531, 0.7572], ["C", "2i", 0.2822, 0.4636, 0.5483], ["C", "2i", 0.3142, 0.6815, 0.8789], ["C", "2i", 0.4438, 0.9388, 0.3497], ["C", "2i", 0.4607, 0.2065, 0.5574], ["H", "2i", 0.022, 0.871, 0.067], ["H", "2i", 0.078, 0.781, 0.611], ["H", "2i", 0.107, 0.675, 0.272], ["H", "2i", 0.193, 0.2, 0.009], ["H", "2i", 0.27, 0.438, 0.371], ["H", "2i", 0.311, 0.97, 0.378], ["H", "2i", 0.338, 0.802, 0.989], ["H", "2i", 0.406, 0.304, 0.688], ["H", "2i", 0.446, 0.655, 0.853], ["H", "2i", 0.494, 0.01, 0.351], ["O", "2i", 0.375, 0.4151, 0.8107], ["O", "2i", 0.4625, 0.2128, 0.4432], ["N", "2i", 0.3827, 0.3201, 0.6103], ["Cl", "2i", 0.0564, 0.0737, 0.6425], ["Cl", "2i", 0.1655, 0.3708, 0.1636], ["Cl", "2i", 0.4618, 0.9457, 0.1814]]}}, "measured": ["Measured at 295 K: a = 7.578 Å, b = 10.157 Å, c = 10.786 Å, α = 70.07°, β = 77.60° and γ = 70.39° (Dutkiewicz et al., Acta Crystallographica E, 2010; COD 2225035). The relaxed volume is 7.0% smaller. In the measured cell, the relaxed fractional coordinates put the farthest atom 0.64 Å from its measured place."], "notes_on_the_results": {"notes": ["DFT reaches this structure both by itself and after a learned potential has taken the relaxation's first steps. No distortion of lower symmetry was looked for, except any that an order of spins or orbitals brings, so the crystal may be unstable against one.", "The crystal's relaxation moved far from the starting structure.", "Its volume ends 7% smaller than in the measured structure from which it began. The calculation leaves out thermal and zero-point expansion.", "The strongest bonds, judged by their lengths, form separate C₁₅H₁₀O₂NCl₃ groups, and the shortest contact between those is H–O at 2.25 Å. Between atoms other than H it is C–O at 3.15 Å.", "No moments survive from a start with parallel spins.", "The band gap is indirect, from the zone-boundary point k = (0.5, 0.5, 0) to the zone-boundary point k = (0, 0.5, 0.5). The least direct gap lies at a point near k = (0.17, 0.5, −0.17). Here k is in the reciprocal axes of the conventional cell."]}, "run_times": {"relaxation_and_ground_state": ["The learned potential PET-MAD, first guess at the structure, which DFT may not use (62 atoms): 29 s on 4 vCPUs (Intel Xeon).", "r²SCAN+rVV10 single point, 2 runs (62 atoms, spin-polarised): 29 s (12 k-points) and 34 s (18 k-points) on 16 vCPUs (Intel Xeon).", "r²SCAN+rVV10 relaxation, 5 runs (62 atoms): from 14 s (18 k-points, 2 steps) to 42 s (12 k-points, 15 steps) on 16 vCPUs (Intel Xeon), summing to 2.3 min.", "r²SCAN+rVV10 single point with band energies, 2 runs (62 atoms, 18 k-points): 34 s (bands at 66 k-points) and 56 s (bands at 96 k-points) on 16 vCPUs (Intel Xeon).", "Together these used 79 vCPU-minutes."]}}